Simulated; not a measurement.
{"formula": "Ca6CuSb2", "space_group": "P-62m", "property": "barrier to an atom's migration", "of": {"atom": "Ca", "mechanism": "vacancy", "path": "the easiest that leads in all three directions"}, "method": {"name": "r²SCAN+rVV10 in a supercell, on paths from nudged elastic bands in the learned potential PET-MAD", "program": "The DFT code, with UPET 0.3.1 and ASE 3.30 for the paths", "known_error": "For vacancies in eight pure metals in our tests, plain r²SCAN missed measured barriers by 0.12 eV on average."}, "notes": ["The barrier is the least energy, above the lowest form of one isolated vacancy, at which the hops that were found join into one network in three directions. The energy to make the vacancy, its binding to other defects, and zero-point motion are left out.", "The supercell has 54 atoms and repeats every 12.3 Å, with the crystal's lattice held. The vacancy is neutral, since the crystal is a metal.", "The potential's own figures and the size corrections come from structures that the learned potential PET-MAD relaxed and DFT didn't. The potential was trained on r²SCAN.", "Each energy has its own size correction, for the strain between the defect and its periodic copies, which the potential finds in a cell of 324 atoms.", "An element's sites are numbered in the order in which the structure lists them.", "The search follows a limited number of forms and hops, and can miss a lower path.", "Fixed settings of the search for hops, unless a run says otherwise: BFGS relaxes the defect's forms to 0.015 eV/Å or for 150 steps, whichever comes first. Each hop is first relaxed halfway along, in up to 5 of the roomiest ways past the atoms in between. Only hops that may bear on a barrier, and a few more, get a band, by one of those ways. Another way gets one only if its middle lies below that band's top, so a lower way can be missed. A band starts with 5 to 9 images between its ends, and has springs of 1 eV/Å² and the improved tangent. FIRE moves it to 0.3 eV/Å or for 25 steps, and then, with its top image climbing and looser limits for the others, to 0.04 eV/Å or for 80 steps. A band that passes a resting place is split there. A top image that hasn't settled is then moved on its own, by BFGS. A hop is given up if its ends relax to other places, if over 0.12 eV/Å is left on its top image, or if an atom jumps over 2.2 Å between images. In a larger cell BFGS relaxes each form and saddle to 0.01 eV/Å or for 110 steps, with a saddle kept from moving along its unstable mode, or along its band if none is found. It counts as lost there if its fastest atom's distance to one of its 4 nearest neighbours changes by over 0.3 Å. Any band still running 120 minutes into the search is stopped, and so is any relaxation at 180 minutes.", "Fixed settings of the denser bands in PET-MAD: up to 12 hops that still have no saddle, and may decide the easiest path or the barrier that was asked for, get such bands from two starts, and keep the lower. Those have 7 to 35 images between their ends, whatever number the run has set, and springs of 5 eV/Å². FIRE moves them whole for up to 250 steps, and only then do their top images climb, by BFGS. They are given up 220 minutes into the search, and in this potential the search's other two limits on time are 180 minutes longer than usual.", "Fixed settings of DFT's correction of a hop: it takes up to 10 quasi-Newton steps, which start from the potential's force constants and move no atom over 0.2 Å. They end once the next is predicted to change the energy by under 0.02 eV, or 0.06 after the last that is allowed, and that change is added. A saddle whose first forces reach 0.15 eV/Å (rms) is also tested by a step off it, if any step is left.", "The values leave out spin–orbit coupling."], "caution": "Some of these results are doubtful; see the notes after them.", "values": {"barrier_in_all_three_directions_eV": 0.64, "hops_calculated_in_DFT": [{"between": "Ca2 and Ca1", "length_Å": 3.63, "direction": "in the ac plane", "saddle_above_the_lowest_form_eV": 0.34}, {"between": "Ca2 and Ca1", "length_Å": 3.74, "saddle_above_the_lowest_form_eV": 0.64}], "neighbours_of_the_moving_atom": {"at_the_limiting_saddle": "1 Cu at 2.86 Å and 1 Sb at 3.05 Å", "nearest_other_atom_there": "Ca at 3.32 Å", "nearest_Cu_there_had_they_not_moved": "2.47 Å", "nearest_Cu_when_it_is_on_its_lattice_site": "1 at 3.41 Å"}, "size_correction_in_the_barrier_eV": -0.01, "by_the_learned_potential_alone": {"barrier_in_all_three_directions_eV": 0.68, "energies_along_the_limiting_hop_without_size_correction_eV": [0.0, 0.11, 0.34, 0.56, 0.69, 0.66, 0.5, 0.28, 0.17], "limiting_hop_bows_by_Å": 0.1}}, "structure": {"cell": {"a": 8.281, "c": 4.541}, "sites": [["Ca", "3f", 0.4116, 0, 0], ["Ca", "3g", 0.7536, 0, 0.5], ["Cu", "1a", 0, 0, 0], ["Sb", "2d", "1/3", "2/3", 0.5]], "relaxed_in": "r²SCAN+rVV10", "starting_structure": "a calculated one from the Alexandria database"}, "ground_state": {"method": "r²SCAN+rVV10", "program": "dft", "energy_above_hull_meV_per_atom": 48, "magnetic_order": "none"}, "notes_on_the_results": {"notes": ["As the potential relaxes it, without DFT, the vacancy is lowest at Ca2. It is 0.15 eV higher at Ca1.", "For the vacancy, DFT's energy is that of a structure which the potential relaxed and DFT didn't, since DFT's forces on it were already small. Only hops between Ca's own sites were tried, though in an alloy a path through another element's may be lower.", "On the potential's vacancy and saddle, r²SCAN+rVV10 found forces of 0.05 eV/Å (rms). Relaxing the saddle in r²SCAN+rVV10 moved atoms by up to 0.11 Å. That took 1 step for the saddle.", "Of 6 candidate hops, the potential has a finished band for 3. With no correction for the cell's size, it has the limiting hop's top at 0.69 eV. The lowest hop that this calculation left to the potential is one from Ca2 to Ca2, of 3.53 Å along ⟨1 −1 0⟩, with its top at 0.38 eV. Those with no finished band include one from Ca1 to Ca1, of 4.33 Å along ⟨2 −1 0⟩, whose roughly relaxed middle lies at 1.55 eV.", "The easiest path, which crosses the crystal along c, takes 0.34 eV, by a calculation that rests partly on structures which only the potential relaxed.", "In the supercell the potential has 0.48 eV for the saddle that limits its own easiest path, and on the same structures, with no atom moved, a second potential, PET-OMat, has 0.45 eV."]}, "run_times": {"this_property": ["The learned potential PET-MAD, relaxations and nudged elastic bands for a vacancy's hops, then single points of the smaller cell in PET-OMat (53 atoms, at least 3 paths, minima and saddles relaxed again with 323 atoms): 2.2 min on 16 vCPUs (AMD EPYC).", "The learned potential PET-MAD, finite-difference Hessian to precondition DFT's steps, 3 runs (53 atoms): 26 to 42 s each on 4 vCPUs, summing to 94 s.", "r²SCAN+rVV10 single point, 5 runs (53 atoms, 50 k-points): 49 s to 2.8 min each on 16 vCPUs, summing to 7.8 min.", "Together these used 2.8 vCPU-hours."]}}